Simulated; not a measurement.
{"formula": "BiScO4", "space_group": "Cmmm", "property": "dielectric response", "method": {"name": "r²SCAN perturbation theory, at 0 K", "program": "dft", "known_error": "In our tests of r²SCAN on salts of Pb or Bi, without spin–orbit coupling, the static permittivity was typically 17% from the measured one and up to 68% (12 crystals), and no electronic permittivity under 10 was compared with a measurement."}, "notes": ["The indices and the reflectance, at normal incidence, hold well below the gap and above the vibrations, and the polarisability is by Clausius and Mossotti's relation. A single permittivity is a mean over directions, and the single index and the reflectance follow from the mean electronic permittivity. The principal indices are listed lowest first, and the birefringence is their spread.", "Tensors have x along a and y in the plane of a and b, and a Born tensor is that of the atom at its site's listed position, with a row for each direction of the field. An element's sites are numbered in the structure's order.", "The listed frequencies are harmonic, at Γ and transverse, with each degenerate set given once. Stability away from Γ wasn't calculated."], "caution": "Some of these results are doubtful; see the notes after them.", "values": {"static_permittivity": 16.9, "electronic_permittivity": 5.39, "ionic_permittivity": 11.6, "refractive_index": 2.32, "principal_refractive_indices": [2.148, 2.371, 2.436], "birefringence": 0.288, "reflectance_below_the_gap": 0.158, "electronic_polarisability_Å3_per_formula_unit": 11.0, "static_permittivity_tensor": [[17.6, 0, 0], [0, 16.5, 0], [0, 0, 16.8]], "electronic_permittivity_tensor": [[5.93, 0, 0], [0, 4.62, 0], [0, 0, 5.62]], "born_charges_e": [{"site": "Bi", "mean": 4.95, "tensor": [[5.21, 0, 0], [0, 3.68, 0], [0, 0, 5.96]]}, {"site": "Sc", "mean": 4.4, "tensor": [[4.24, 0, 0], [0, 4.63, 0], [0, 0, 4.31]]}, {"site": "O1", "mean": -2.46, "tensor": [[-3.5, 0, 0], [0, -1.32, 0], [0, 0, -2.56]]}, {"site": "O2", "mean": -2.21, "tensor": [[-1.23, 0, 0], [0, -2.83, 0], [0, 0, -2.57]]}], "infrared_active_frequencies_cm-1": [150, 218, 221, 278, 322, 360, 460, 493, 545], "permittivity_that_each_adds": [0.14, 2.72, 2.16, 1.01, 0.0, 3.49, 0.08, 0.79, 1.17], "other_optical_frequencies_cm-1": [104, 346, 405, 422, 575, 690], "highest_polar_longitudinal_frequency_cm-1": 709}, "structure": {"cell": {"a": 6.735, "b": 6.992, "c": 3.282}, "sites": [["Bi", "2a", 0, 0, 0], ["Sc", "2c", 0.5, 0, 0.5], ["O", "4g", 0.3059, 0, 0], ["O", "4j", 0, 0.1952, 0.5]], "relaxed_in": "r²SCAN", "starting_structure": "a calculated one from the Alexandria database"}, "ground_state": {"method": "r²SCAN", "program": "dft", "energy_above_hull_meV_per_atom": 22, "magnetic_order": "none"}, "notes_on_the_results": {"notes": ["The k-mesh may be coarse for the vibrations. It wasn't refined further, since a small error in their forces would change the static permittivity by under 4%.", "The least direct gap is only 0.74 eV in r²SCAN, whose gaps are usually too narrow, and spin–orbit coupling is left out, so the electronic permittivity and the figures that follow from it may be far off.", "Of the 11.6 that the ions add to the mean permittivity, 3.49 comes from the vibration at 360 cm⁻¹ (kinetic energy 68% O and 28% Sc), 2.72 from that at 218 cm⁻¹ (79% O and 18% Sc) and 2.16 from that at 221 cm⁻¹ (86% O and 12% Bi). The lowest vibration that adds 0.1 or more is at 150 cm⁻¹ (56% Sc, 26% Bi and 18% O), and adds 0.14. The polar vibrations' mean frequency, weighted by what each adds and taken over inverse squares, is 273 cm⁻¹.", "The lowest optical vibration's kinetic energy is 100% O, and the highest one's 100% O.", "The structure's symmetry forbids piezoelectricity.", "The remaining notes are on the crystal's structure and ground state.", "At its size, the gap in r²SCAN is typically 20 to 40% too narrow, by our tests, and can be under half the real one."]}, "run_times": {"this_property": ["r²SCAN DFPT Γ-point phonons, permittivity and Born charges with their ground state (6 atoms, 512 k-points, further k-points of its own for the field's response): 42 s on 16 vCPUs (AMD EPYC)."]}}